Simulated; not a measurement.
{"formula": "Rb2KNp2O7", "space_group": "P2_1", "property": "relaxed structure and formation energy", "method": {"name": "r²SCAN", "program": "dft", "known_error": "On compounds of Pa to Cm in our tests, with or without rVV10, it missed over 50 measured formation enthalpies by 0.07 to 0.08 eV per atom and 147 volumes by 2.2% on average."}, "notes": ["A learned potential took the relaxation's first steps, and DFT finished it. No distortion of lower symmetry was looked for, except any that an order of spins or orbitals brings, so the crystal may be unstable against one.", "In our tests the cohesive energies of Th to Cm missed by up to 1 eV per atom.", "A label such as Rb1 counts that element's sites, in the structure's order.", "The formation energy is relative to bcc Rb, bcc K, α-Np and O₂ molecules.", "A partly filled 5f shell has several states in r²SCAN, and a calculation can end in one that is up to 0.1 eV per atom above the lowest, with another gap and another ranking of the magnetic orders. An order of the 5f electrons can distort a crystal far more here than it really does: in our tests it strained a cubic one by 3.5%.", "The moments on neptunium are the spins alone, without the orbital moment, which opposes the spin and is usually as large or larger. The real moments on neptunium, and their order, may be quite different, or they may vanish.", "Neptunium has no stable isotope, so this crystal is radioactive.", "r²SCAN can choose the wrong magnetic order, or give one to a crystal that really has none."], "structure": {"cell": {"a": 6.101, "b": 6.103, "c": 11.648, "beta": 105.04}, "sites": [["Rb", "2a", 0.0596, 0, 0.1193], ["Rb", "2a", 0.4403, 0.9995, 0.88], ["K", "2a", 0.2495, 0.9988, 0.4999], ["Np", "2a", 0.1547, 0.499, 0.3103], ["Np", "2a", 0.3441, 0.4988, 0.6877], ["O", "2a", 0.0672, 0.501, 0.1354], ["O", "2a", 0.0823, 0.7604, 0.6849], ["O", "2a", 0.0832, 0.2394, 0.6839], ["O", "2a", 0.2533, 0.4963, 0.5088], ["O", "2a", 0.3965, 0.738, 0.316], ["O", "2a", 0.3978, 0.2587, 0.3149], ["O", "2a", 0.4315, 0.5021, 0.8582]], "relaxed_in": "r²SCAN", "before_relaxation": {"source": "a calculated one from the Alexandria database", "space_group": "I4/mmm", "cell": {"a": 4.319, "c": 22.822}, "sites": [["Rb", "4e", 0, 0, 0.1904], ["K", "2a", 0, 0, 0], ["Np", "4e", 0, 0, 0.4066], ["O", "2b", 0, 0, 0.5], ["O", "4e", 0, 0, 0.3206], ["O", "8g", 0, 0.5, 0.0919]]}}, "values": {"formation_energy_eV_per_atom": -2.809, "cohesive_energy_eV_per_atom": 5.39, "band_gap_eV": 0.94, "gap_is_direct": false, "least_direct_gap_eV": 1.13, "density_g_per_cm3": 6.31, "volume_Å3_per_atom": 17.45, "magnetic_order": "antiferromagnetic", "kind_of_order_is_decided_in_this_method": true, "net_moment_μB_per_formula_unit": 0.0, "dimensions_of_bonding": 3, "is_polar": false, "nearest_neighbours_Å": {"Np–O": 1.92, "Rb–O": 2.87, "K–O": 2.98}, "neighbours": {"Rb1 and Rb2": "9 O at 2.87 to 3.10 Å", "K": "12 O at 2.98 to 3.07 Å [KO₁₂ cuboctahedron]", "Np1": "6 O at 1.97 to 2.23 Å [NpO₆ octahedron, uneven bonds]", "Np2": "6 O at 1.92 to 2.25 Å [NpO₆ octahedron, uneven bonds]", "O1 and O7": "1 Np at 1.92 to 1.97 Å and 5 Rb at 2.87 to 3.08 Å", "O2, O3, O5 and O6": "2 Np at 2.06 to 2.25 Å (177 to 178° apart), 2 K at 2.98 to 3.00 Å and 2 Rb at 3.07 to 3.10 Å", "O4": "2 Np at 2.01 and 2.23 Å (179° apart) and 4 K (2 at 3.04, 1 at 3.06 and 1 at 3.07 Å)"}, "shortest_distances_of_other_pairs_Å": {"K–Np": 3.71, "Rb–Np": 3.72}}, "notes_on_the_results": {"notes": ["The crystal's structure is within 0.1 Å of space group Cmcm.", "The crystal's relaxation began in space group I4/mmm with 12 atoms in the primitive cell, and didn't keep that symmetry.", "Through its 6 O, each Np shares corners with 5 Np (Np–O–Np 177 to 179°). That count leaves out Rb and K.", "No energy above the hull was calculated in this method.", "The band gap is indirect, from the zone-boundary point k = (0.5, 0.5, 0) to Γ. The least direct gap lies at the zone-boundary point k = (0.5, 0.5, −0.5). r²SCAN puts the filled 5f levels of neptunium too high and the empty ones too low, so the real gap may be much wider than r²SCAN's, as it was by 1.5 to 2 eV in our tests of three dioxides. Here k is in the reciprocal axes of the conventional cell.", "The f electrons can settle in several states here, and a plain start needn't reach the lowest. So after a first relaxation and search of the magnetic orders, the DFT code searched for it, on coarse settings and with no symmetry imposed. The r²SCAN structure and order were then found again, starting from that search's orbitals. A lower state may still exist, as in a larger cell. Each search of the orbitals was also tried with a negligible U, of 10⁻⁶ eV, which can change where it ends. The crystal isn't compared with competing phases, since their orbitals weren't searched in that way. The ground state wasn't run with spin–orbit coupling, since such a run can't be started from chosen orbitals here."]}, "run_times": {"relaxation_and_ground_state": ["The learned potential PET-OMat, first guess at the structure, which DFT may not use (12 atoms): 7 s on 4 vCPUs (Intel Xeon).", "r²SCAN single point, 39 runs: from 10 s (12 atoms, 128 k-points, light settings) to 32 min (48 atoms, 24 k-points, spin-polarised, light settings) on 4 vCPUs, summing to 5.4 h.", "r²SCAN single point, 22 runs (spin-polarised): from 19 s (24 atoms, 100 k-points, light settings) to 10 min (24 atoms, 48 k-points) on 16 vCPUs (Intel Xeon), summing to 44 min.", "r²SCAN relaxation, 13 runs (spin-polarised): from 56 s (12 atoms, 200 k-points, 7 steps) to 90 min (24 atoms, 50 k-points, 24 steps) on 16 vCPUs, summing to 2.8 h.", "r²SCAN relaxation (24 atoms, 24 k-points, spin-polarised, 13 steps): 68 min on 4 vCPUs (Intel Xeon).", "r²SCAN search for the lowest filling of the orbitals, 2 runs (24 atoms, 9 k-points, spin-polarised, light settings): 2.1 to 5.0 min each on 8 vCPUs (Intel Xeon).", "r²SCAN search for the lowest filling of the orbitals, 4 runs (24 atoms, 9 k-points, spin-polarised, light settings): 2.7 to 6.7 min each on 4 vCPUs (Intel Xeon), summing to 18 min.", "r²SCAN single point with band energies, 2 runs (24 atoms, 96 k-points, spin-polarised): 8.2 min (bands at 52 k-points) and 24 min (bands at 184 k-points) on 16 vCPUs (Intel Xeon).", "Together these used 94 vCPU-hours."]}}